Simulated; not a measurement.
{"formula": "Y2NiCoO6", "space_group": "P2_1/c", "property": "band gap", "method": {"name": "HSE06, without phonons or spin–orbit coupling", "program": "dft", "known_error": "In our tests on 44 magnetic insulators of 3d metals, HSE06 missed the measured gap, mostly an edge of absorption, by 0.7 eV on average, and was usually too wide."}, "notes": ["The least direct gap is taken within one spin.", "Coordinates of k are in the reciprocal axes of the conventional cell.", "The remaining notes are on the crystal's structure and ground state.", "r²SCAN+U can choose the wrong magnetic order, or give one to a crystal that really has none."], "caution": "The crystal's structure or ground state is in some doubt; see the notes after the results.", "structure": {"cell": {"a": 5.192, "b": 5.53, "c": 9.048, "beta": 124.8}, "sites": [["Y", "4e", 0.23, 0.0719, 0.7493], ["Ni", "2a", 0, 0, 0], ["Co", "2d", 0.5, 0, 0.5], ["O", "4e", 0.1529, 0.1886, 0.4501], ["O", "4e", 0.2617, 0.7064, 0.4465], ["O", "4e", 0.3597, 0.0315, 0.2582]], "relaxed_in": "r²SCAN+U (U = 2.4 eV on Ni and 2.3 eV on Co)", "starting_structure": "a calculated one from the Alexandria database"}, "values": {"band_gap_eV": 1.76, "gap_type": "indirect", "valence_top_at": "zone-boundary point k = (0.5, 0, 0)", "conduction_bottom_at": "zone-boundary point k = (0.5, 0.5, −0.5)", "least_direct_gap_eV": 2.07, "least_direct_gap_at": "zone-boundary point k = (0, 0.5, 0.5)", "sizes_of_the_largest_moments_within_atomic_spheres_μB": {"Ni": 1.61, "Co": 1.24}}, "ground_state": {"method": "r²SCAN+U", "program": "dft", "energy_above_hull_meV_per_atom": 0, "band_gap_eV": 0.94, "magnetic_order": "ferromagnetic"}, "notes_on_the_results": {"notes": ["Both edges belong to the majority spin.", "The remaining notes are on the crystal's structure and ground state.", "Learned potentials relaxed some other structures of this formula and put them higher, and DFT didn't calculate them, so one may still be lower."]}, "run_times": {"this_property": ["HSE06 single point with band energies (20 atoms, 36 k-points, bands at 12 k-points, spin-polarised): 2.0 min on 16 vCPUs (AMD EPYC)."]}}